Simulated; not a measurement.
{"film": "amorphous In–Ga–Zn oxide (In:Ga:Zn = 3:1:1)", "defect": "an oxygen vacancy", "method": "Plane-wave PAW DFT in VASP 6.6.1, with the potentials In_d, Ga_d_GW, Zn, O and H, at 450 eV, in a periodic amorphous cell of about 72 metal atoms, made self-consistent at the one k-point (¼, ¼, ¼). Each run begins with a rough one in PBEsol, which in a charged cell gives a BRMIX warning, as it starts from neutral atoms. Every run is a single point at a structure that r²SCAN relaxed in our DFT code, in a cell that a learned potential had quenched. A defect's structure is a minimum from a search about one site. It needn't be the lowest there, nor its charge the stable one. The cell has one defect for about 100 O, and a uniform background cancels any charge. Its O are matched to the perfect film's by the least movement, which also names any vacant site, and a distance from the defect is from the nearest of that site and its H. r²SCAN and LAK are meta-GGAs, and HSE06 is a screened hybrid. A shift is a core electron's binding energy, as XPS sees it, less its element's mean in the perfect cell. An initial-state shift has no hole, and is that of the depth of r²SCAN's 1s level, for the metals too. A shift with the hole comes from the cost in total energy of taking an electron from one atom's O 1s, In 3d, Ga 2p or Zn 2p shell and out of the cell, while the valence electrons relax, without spin, and the atoms and the other core electrons are held. That cost less the 1s level's depth is set against its mean over eight O, or two atoms of that metal, drawn at random from the perfect cell, and the difference is added to the initial-state shift. A defect's cell is aligned with the perfect one on the levels of the half of the atoms that lie furthest from the defect. The atoms described are any hydroxyl's O, the nearest metal to any H on metal and, where electrons are trapped, the nearby metal or pair of metals whose spheres gain most s electrons in r²SCAN. Beside an H, those must also match the metals that hold the electrons in our DFT code. If that leaves no O or no metal, the most changed one is added, which is that within 4 Å whose 1s level the defect moves most, up or down. In, Ga and Zn count as bonded to O within 2.65, 2.35 and 2.5 Å, and to H within 2.45, 2.2 and 2.25, and H to O within 1.3.", "film's_making": "The film is modelled by 8 cubic, periodic and stoichiometric cells of 168 atoms, with no surface and no hydrogen of their own. A learned potential cooled each from a melt, at 10 K/ps from 1,900 to 700 K, at no pressure. r²SCAN relaxed the cells to zero pressure, though a cube keeps a shear stress of about 1 GPa, and aged them: it put a vacancy (neutral, and +2) or a proton at each O, or a hydride beside each metal atom, relaxed, undid that and relaxed again, and kept any form that was over 0.04 eV lower with no O–O or metal–metal bond. A wider search can still find lower ones. A sputtered or ALD film isn't made so, and its structure may differ.", "known_errors": "An initial-state shift can have the wrong sign beside a defect: in our first 450 or so defects, r²SCAN's hole added 0.4 to 1.0 eV at a hydroxyl, and took 0.3 to 1.0 eV from a metal with trapped electrons, 0.2 ± 0.1 from a hydride's metal and 0.1 ± 0.2 from an O beside a vacancy. Beside a charged defect that was alone, with no free carriers, the shifts would be roughly 0.2 eV higher for each positive charge and lower for each negative one, which can be 100% of them, and that isn't added. The few drawn atoms leave the zero of the shifts with a hole unsure by about 0.04 eV, or 8% of a shift of 0.5 eV. In five defects' cells, a cutoff of 600 eV or four k-points moved r²SCAN's shifts by at most 0.01 eV, or 2% of their mean size. Between gases, such shifts were within about 5% of those of PySCF with all electrons, though each metal had only two or three gases. No larger cell was tried, and no second code has repeated a film.", "lab_check": "Against hydroxyls' measured O 1s shifts in eight crystalline hydroxides and oxyhydroxides, r²SCAN's were 14% (0.16 eV) off on average, mostly too small, which passes our bar of 25%. LAK's and HSE06's were 12% off. In amorphous InGaZnO₄, ZnGa₂O₄ and ZnAl₂O₄, seven separations of O 1s from a metal's line, less the same in that metal's own oxide, were 92% (0.23 eV) off in r²SCAN, which misses that bar, though the sources themselves scatter by 0.1 to 0.3 eV. The shifts of metal–metal bonds in GaSe and InSe had the right sign and were 33% too small, but are too few for a test. No shift at a vacancy or a hydride was checked.", "series": "XPS shifts: oxygen vacancies in amorphous In–Ga–Zn oxide (In:Ga:Zn = 3:1:1)", "cell": {"name": "cell 1, site 95", "atoms_with_no_defect": "In42 Ga14 Zn14 O98", "side_Å": 13.01, "film's_density_g/cm³": 6.27}, "charge": "+2", "metals_about_the_vacant_site_in_the_perfect_film": "In2GaZn", "atoms_within_4_Å_of_the_defect_or_described_below,_by_their_numbers_in_this_cell,_xyz_in_Å": "the vacant site: 0.00 0.00 0.00; Zn 64: -1.09 -1.49 -0.92; O 89: 1.08 -1.76 -0.77; O 82: 1.17 0.52 1.88; O 77: -0.04 2.28 -0.55; In 18: 1.79 -1.21 1.02; O 144: -1.05 -0.04 -2.20; Ga 42: 0.13 1.34 -2.12; In 30: -0.29 1.90 1.84; O 105: -2.82 -0.62 -0.26; O 78: -1.82 0.37 2.62; O 142: 1.82 0.65 -2.58; Zn 69: 1.69 -1.26 -2.54; O 124: 0.34 -2.53 2.10; O 127: 3.42 0.03 0.19; In 25: -3.17 0.99 1.04; O 143: -1.05 -3.35 -0.56; In 9: 3.02 1.62 1.60; In 40: -1.35 -1.62 3.17; O 162: -2.08 2.89 1.37; In 20: -3.13 0.47 -2.24", "about_this_form": ["The film doesn't go back once this defect is undone, so its changes include a lasting rearrangement."], "atoms": [{"line": "O 1s of atom 89", "is": "the most changed O within 4 Å", "neighbours_(and_how_many_O_each_metal_has)": "Zn at 1.94 Å (4 O), In at 2.01 Å (5 O), In at 2.10 Å (6 O), Zn at 2.19 Å (4 O)", "from_the_defect_Å": 2.2, "in_the_perfect_film": "Zn at 1.91 Å (4 O), In at 2.02 Å (6 O), In at 2.03 Å (6 O)", "moved_from_there_Å": 1.07, "initial-state_shift_in_r²SCAN_eV": 0.34, "of_which_the_change_from_the_perfect_film_eV": 0.67, "shift_with_the_hole_eV": {"r²SCAN": 0.32, "LAK": 0.28, "HSE06": 0.33}}, {"line": "Zn 2p of atom 64", "is": "the most changed metal within 4 Å", "neighbours": "O at 1.89, 1.93, 2.05 and 2.19 Å; nearest metal In at 3.12 Å", "from_the_defect_Å": 2.07, "in_the_perfect_film": "O at 1.91, 1.97, 1.99 and 2.03 Å; nearest metal Ga at 2.89 Å", "moved_from_there_Å": 0.29, "initial-state_shift_in_r²SCAN_eV": 0.39, "of_which_the_change_from_the_perfect_film_eV": 0.56, "shift_with_the_hole_eV": {"r²SCAN": 0.41, "LAK": 0.44, "HSE06": 0.43}}], "other_atoms_within_4_Å": {"columns": "the atom (and its neighbours), its distance from the defect in Å, its initial-state shift in r²SCAN, and the change in that from the perfect film, in eV", "rows": ["O 82 (In3) 2.27 -0.21 0.32", "O 77 (In3Ga) 2.35 0.52 0.36", "In 18 (5 O, was 6 O) 2.39 -0.28 0.26", "O 144 (InGaZn) 2.44 0.08 0.57", "Ga 42 (4 O, was 5 O) 2.51 0.33 0.31", "In 30 (6 O, was 7 O) 2.66 0.44 0.09", "O 105 (In2GaZn) 2.90 0.02 0.07", "O 78 (In4) 3.21 0.35 0.17", "O 142 (InGaZn2) 3.22 0.98 0.15", "Zn 69 (4 O) 3.30 0.25 0.08", "O 124 (In3Ga) 3.31 -0.19 -0.04", "O 127 (In2Zn2) 3.43 -0.21 -0.07", "In 25 (5 O) 3.48 0.15 0.04", "O 143 (In2GaZn) 3.55 -0.31 -0.18", "In 9 (6 O, was 5 O) 3.78 -0.01 0.17", "In 40 (5 O) 3.81 0.01 0.04", "O 162 (In4) 3.81 0.32 0.07", "In 20 (6 O) 3.88 0.07 0.14"]}, "initial-state_shifts_in_r²SCAN_of_the_cell's_97_O": {"mean_change_from_the_perfect_film_of_the_11_within_4_Å_eV": 0.19, "greatest_eV": {"here": 0.98, "at_the_same_sites_in_the_perfect_film": 0.86}, "number_over_+0.8_eV": {"here": 2, "at_the_same_sites_in_the_perfect_film": 3}}, "rough_addition_to_the_shifts_beside_the_defect_if_it_were_alone,_with_no_background_or_free_carriers,_as_a_point_charge_in_the_film's_calculated_static_permittivity_eV": 0.37, "mean_seconds_for_one_hole_on_16_vCPUs,_with_the_last_two_starting_from_r²SCAN's_orbitals": {"the start in PBEsol": 230, "r²SCAN": 398, "LAK": 484, "HSE06": 2595}, "run_times": ["r²SCAN ground state, with core levels and field gradients, in VASP, 2 runs (167 to 168 atoms): 529 to 683 s each on 16 vCPUs (Intel Xeon).", "single points with a core hole in r²SCAN, then LAK, then HSE06, in VASP, 2 runs (167 atoms): 3,697 to 3,722 s each on 16 vCPUs (AMD EPYC, Intel Xeon).", "LAK ground state, with core levels and field gradients, in VASP (167 atoms): 1,112 s on 16 vCPUs (AMD EPYC).", "HSE06 ground state, with core levels and field gradients, in VASP (167 atoms): 3,451 s on 16 vCPUs (AMD EPYC)."]}